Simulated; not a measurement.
{"series": "Capture at the levels of Mg_Hf–Si_Hf in monoclinic HfO₂", "what_changes": "the charge", "about": "These values are gathered from the members' own records, and the series may have further members that aren't given here. A pair of members is compared in the methods that have both. The methods disagree on it if two put it in opposite orders, each by more than any stated margin, and it's otherwise too close to tell if one is within that margin. Signs are counted likewise. A percentage is null where the mean size is within the margin. Agreement between methods doesn't show that they're right.", "quantities": [{"quantity": "the level above the valence band, in eV", "methods_and_checks": ["DFT, in supercells of 120 to 224 sites, with the screened hybrid HSE06, r²SCAN with 1/ε∞ of exact exchange (DD-r²SCAN), the middle-range hybrid HISS and plain r²SCAN. Each has its own band edges and its own curves, along the line between the two charges' minima. A small v is a vacancy. HSE06's levels passed their lab check, missing 55 measured ones, mostly in Si, Ge and GaN, by 0.13 eV on average (10% of the gap), while HISS's and r²SCAN's failed it. HSE06's differences within a host missed by 0.14 eV, nearly their own mean size, its only three in oxides were about 0.4 eV too shallow, and no gate oxide or silicon nitride was checked."], "members": [{"member": "(+1/0)", "HSE06": 0.75, "DD-r²SCAN": 1.24, "HISS": 1.29, "r²SCAN": 0.08}, {"member": "(0/-1)", "note": "-1 is never the stable charge. Its own record has further notes.", "HSE06": 1.94, "DD-r²SCAN": 2.22, "HISS": 2.56, "r²SCAN": 0.92}, {"member": "(-2/-3)", "note": "Its own record has further notes.", "HSE06": 5.05, "DD-r²SCAN": 5.44, "HISS": 5.69, "r²SCAN": 4.15}], "agreement": {"margin": 0.03, "all methods": {"on_each_member's_sign": {"disagree": 0}, "on_each_pair's_order": {"disagree": 0}}, "DD-r²SCAN against HSE06": {"on_each_member's_sign": {"disagree": 0}, "on_each_pair's_order": {"disagree": 0}, "mean_difference": 0.387, "mean_absolute_difference_as_percent_of_the_mean_size": 15.0, "mean_absolute_difference_in_changes_between_members_as_percent_of_their_mean_size": 4.9}, "HISS against HSE06": {"on_each_member's_sign": {"disagree": 0}, "on_each_pair's_order": {"disagree": 0}, "mean_difference": 0.6, "mean_absolute_difference_as_percent_of_the_mean_size": 23.3, "mean_absolute_difference_in_changes_between_members_as_percent_of_their_mean_size": 2.3}, "r²SCAN against HSE06": {"on_each_member's_sign": {"disagree": 0}, "on_each_pair's_order": {"disagree": 0}, "mean_difference": -0.863, "mean_absolute_difference_as_percent_of_the_mean_size": 33.5, "mean_absolute_difference_in_changes_between_members_as_percent_of_their_mean_size": 8.1}}}, {"quantity": "the mean of the two charges' relaxation energies, in eV", "methods_and_checks": ["DFT, in supercells of 120 to 224 sites, with the screened hybrid HSE06, r²SCAN with 1/ε∞ of exact exchange (DD-r²SCAN), the middle-range hybrid HISS and plain r²SCAN. Each has its own band edges and its own curves, along the line between the two charges' minima. A small v is a vacancy. These missed their lab check: 20 in HSE06, mostly in GaN, were too large by 0.17 eV on average (53% of their mean), as an offset and not a factor, though changes within a host were good to 28%."], "members": [{"member": "(+1/0)", "note": "HSE06's, DD-r²SCAN's and r²SCAN's rest on an extended curve.", "HSE06": 1.37, "DD-r²SCAN": 1.5, "HISS": 1.59}, {"member": "(0/-1)", "note": "-1 is never the stable charge. Its own record has further notes. HSE06's, HISS's and r²SCAN's rest on an extended curve. In r²SCAN the relaxation energy of Mg_Hf–Si_Hf(0) is from a calculated point that the curves leave out, where the carrier has partly spread.", "HSE06": 3.29, "DD-r²SCAN": 3.43, "HISS": 3.8}, {"member": "(-2/-3)", "note": "Its own record has further notes. HSE06's, DD-r²SCAN's, HISS's and r²SCAN's rest on an extended curve.", "HISS": 2.31, "r²SCAN": 1.88}]}, {"quantity": "the classical barrier to capturing an electron, in eV, where the level is in the gap and the curves give one under 2.5", "methods_and_checks": ["DFT, in supercells of 120 to 224 sites, with the screened hybrid HSE06, r²SCAN with 1/ε∞ of exact exchange (DD-r²SCAN), the middle-range hybrid HISS and plain r²SCAN. Each has its own band edges and its own curves, along the line between the two charges' minima. A small v is a vacancy. These missed their lab check: half of 16 in HSE06 were 0.12 to 2.3 eV where the measured activation energy is under 0.09, so a high one doesn't show that the real capture is slow."], "members": [{"member": "(+1/0)"}, {"member": "(0/-1)", "note": "-1 is never the stable charge. Its own record has further notes. HSE06's and HISS's rest on an extended curve.", "HSE06": 0.01, "DD-r²SCAN": 0.0, "HISS": 0.02}, {"member": "(-2/-3)", "note": "Its own record has further notes. DD-r²SCAN's and r²SCAN's rest on an extended curve."}]}, {"quantity": "the classical barrier to capturing a hole, in eV, where the level is in the gap and the curves give one under 2.5", "methods_and_checks": ["DFT, in supercells of 120 to 224 sites, with the screened hybrid HSE06, r²SCAN with 1/ε∞ of exact exchange (DD-r²SCAN), the middle-range hybrid HISS and plain r²SCAN. Each has its own band edges and its own curves, along the line between the two charges' minima. A small v is a vacancy. These missed their lab check: half of 16 in HSE06 were 0.12 to 2.3 eV where the measured activation energy is under 0.09, so a high one doesn't show that the real capture is slow."], "members": [{"member": "(+1/0)", "note": "HSE06's, DD-r²SCAN's and r²SCAN's rest on an extended curve.", "HSE06": 0.06, "DD-r²SCAN": 0.01, "HISS": 0.01}, {"member": "(0/-1)", "note": "-1 is never the stable charge. Its own record has further notes.", "HSE06": 0.08, "DD-r²SCAN": 0.04, "HISS": 0.05}, {"member": "(-2/-3)", "note": "Its own record has further notes. HSE06's is not found, as the level stops moving."}]}]}